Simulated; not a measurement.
{"formula": "Sr2AlNbO6", "space_group": "Fm-3m", "property": "the electronic and static permittivities, Born charges and optical vibrations at Γ", "method": {"name": "the dielectric response, starting from the crystal as relaxed in PBEsol", "program": "our DFT code", "run_in": "PBEsol", "as_run": ["Our DFT code calculated the response to a field and the vibrations at Γ by perturbation theory in PBEsol, for the relaxed crystal."], "by_quantity": ["birefringence: PBEsol, of the electrons alone, at long wavelengths; in size", "refractive index: PBEsol, of the electrons alone, at long wavelengths"], "in_general": "Perturbation theory gives the electronic permittivity and, except in most magnets, the Born charges. Where it can't take the ground state's functional, another stands in. Harmonic vibrations give the ions' part. Against measurements, r²SCAN's electronic permittivity was typically 5% off (HSE06's 2%), at worst 31% high or 66% low, and the top frequency 3%. Across 120 crystals, r²SCAN's static permittivity was typically 4% off below 20, and 21% above. Our DFT code gives the electrons' response and force constants. A repeat uses VASP. Our own scripts take slopes where runs give only forces or Berry phases, impose symmetry and sum rules, find the modes, and apply Gonze and Lee's formulas."}, "notes": ["Our DFT code calculated the response to a field and the vibrations at Γ by perturbation theory in PBEsol, for the relaxed crystal."], "caution": "Some of these results are doubtful; see the notes after them.", "structure": {"cell": {"a": 7.765}, "sites": [["Sr", "8c", 0.25, 0.25, 0.25], ["Al", "4a", 0, 0, 0], ["Nb", "4b", 0.5, 0.5, 0.5], ["O", "24e", 0.2456, 0, 0]], "relaxed_in": "PBEsol", "starting_structure": "a calculated one from the Materials Cloud three-dimensional crystals database, as copied in the data set Massive Atomic Diversity"}, "values": {"electronic_permittivity": 4.64, "static_permittivity": null, "refractive_index": 2.154, "birefringence": 0, "lowest_optical_vibration_at_Γ_in_cm⁻¹": -49, "highest_vibration_at_Γ_without_the_longitudinal_shift_in_cm⁻¹": 839, "highest_vibration_at_Γ_with_the_longitudinal_shift_in_cm⁻¹": 839}, "notes_on_the_results": {"notes": ["Electronic permittivity ε∞, with the ions held: 4.64. Well below the gap and above the vibrations, the mean gives a refractive index of 2.154.", "Born charges in e, as means over directions: Sr +2.59, Al +4.10, Nb +6.25, O −2.59 (principal values −3.89, −1.94 and −1.94).", "The static permittivity is too unsure to count as a result. A vibration at Γ is imaginary, at 49i cm⁻¹, so in PBEsol the crystal would distort, unless zero-point motion or heat holds it. The ions' response holds only at a minimum. Moving the atoms along the vibration at 49i cm⁻¹ would lower the space group to I4/m, R-3 or C2/m, or further, depending on how its components are combined. As calculated, the static permittivity would be 28.3.", "Optical vibrations at Γ, without the longitudinal shift, in cm⁻¹: 49i (×3), 134 (×3), 140* (×3), 267 (×3), 301* (×3), 440* (×3), 443 (×3), 559 (×2), 635* (×3), 839. Those marked * are infrared-active. The lowest one's kinetic energy is 100% O, and the highest one's 100% O. With the field that a long polar wave brings, the polar vibrations reach 778 cm⁻¹ at most, so the highest frequency is still the 839 of one that isn't polar."], "on_the_method": {"caveats": ["The static permittivity is too unsure to count as a result. A vibration at Γ is imaginary, at 49i cm⁻¹, so in PBEsol the crystal would distort, unless zero-point motion or heat holds it."]}}, "run_times": {"this_calculation": ["Our DFT code, PBEsol DFPT Γ-point phonons, permittivity and Born charges with their ground state (10 atoms, 5×5×5 k-mesh, further k-points of its own for the field's response): 15 s on 4 vCPUs (AMD EPYC)."]}}